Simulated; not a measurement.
{"formula": "Ba3MgRe2O9", "space_group": "P-3m1", "property": "relaxed structure and formation energy", "method": {"name": "r²SCAN", "program": "dft", "known_error": "On oxides and halides in our tests, it missed measured formation enthalpies by 0.07 eV per atom and volumes by 1% on average. Its competing phases and elements may have used any of our builds. Put on one zero, their energies agreed within 0.13 meV per atom in nine of ten, but about one magnetic run in fifty ended in another state."}, "notes": ["A learned potential took the relaxation's first steps, and DFT finished it. No distortion of lower symmetry was looked for, except any that an order of spins or orbitals brings, so the crystal may be unstable against one.", "The values with spin–orbit coupling rest on a further run, with no atom moved and the spins started along c. All the others leave it out.", "The hull is built from a list of measured and predicted phases of these elements, in the same method. Most of those were relaxed by a learned potential and then loosely by DFT, which in a few left the potential's cell as it was.", "In our tests the cohesive energies of 22 transition metals missed by 0.4 eV per atom on average, and a compound carries its elements' errors in proportion.", "A label such as Ba1 counts that element's sites, in the structure's order.", "The formation energy is relative to bcc Ba, hcp Mg, hcp Re and O₂ molecules.", "Our list of phases has no other structure of this formula, so none was compared.", "Its gap is called direct or indirect in the zone of the magnetic cell, which is twice as large as the crystal's primitive cell and folds its bands.", "Its two gaps alone don't show whether spin–orbit coupling has inverted the bands.", "The magnetic orders were compared without spin–orbit coupling, which is strong on Re, and can change which is lowest.", "r²SCAN can choose the wrong magnetic order, or give one to a crystal that really has none."], "caution": "Some of these results are doubtful; see the notes after them.", "values": {"formation_energy_eV_per_atom": -2.582, "energy_above_hull_meV_per_atom": 10, "cohesive_energy_eV_per_atom": 5.81, "band_gap_eV": 0.12, "gap_is_direct": false, "least_direct_gap_eV": 0.14, "density_g_per_cm3": 8.0, "volume_Å3_per_atom": 13.19, "magnetic_order": "antiferromagnetic", "kind_of_order_is_decided_in_this_method": true, "net_moment_μB_per_formula_unit": 0.0, "formation_energy_with_spin_orbit_eV_per_atom": -2.577, "band_gap_with_spin_orbit_eV": 0.13, "dimensions_of_bonding": 3, "is_polar": false, "nearest_neighbours_Å": {"Re–O": 1.93, "Mg–O": 2.11, "Ba–O": 2.83}, "neighbours": {"Ba1": "12 O (6 at 2.84 and 6 at 2.86 Å) [BaO₁₂ cuboctahedron]", "Ba2": "12 O (3 at 2.83, 6 at 2.86 and 3 at 2.91 Å) [BaO₁₂ cuboctahedron]", "Mg": "6 O at 2.11 Å [MgO₆ octahedron]", "Re": "6 O (3 at 1.93 and 3 at 2.02 Å) [ReO₆ octahedron]", "O1": "2 Re at 2.02 Å (180° apart) and 4 Ba (2 at 2.86 and 2 at 2.91 Å)", "O2": "1 Re at 1.93 Å, 1 Mg at 2.11 Å and 4 Ba (1 at 2.83, 1 at 2.84 and 2 at 2.86 Å)"}, "shortest_distances_of_other_pairs_Å": {"Ba–Re": 3.45, "Ba–Mg": 3.48, "Ba–Ba": 3.97}, "lowest_mixture_of_other_formulas": [{"formula": "Ba2MgReO6", "space_group": "Fm-3m", "share_of_atoms": 0.667, "formation_energy_eV_per_atom": -2.71, "structure_is_from": "the Materials Project"}, {"formula": "BaReO3", "space_group": "C2/m", "share_of_atoms": 0.333, "formation_energy_eV_per_atom": -2.357, "structure_is_from": "our own calculations"}], "energy_above_that_mixture_meV_per_atom": 10}, "structure": {"cell": {"a": 5.712, "c": 7.004}, "sites": [["Ba", "1a", 0, 0, 0], ["Ba", "2d", "1/3", "2/3", 0.342], ["Mg", "1b", 0, 0, 0.5], ["Re", "2d", "1/3", "2/3", 0.8344], ["O", "3e", 0.5, 0, 0], ["O", "6i", 0.1731, 0.8269, 0.6769]], "relaxed_in": "r²SCAN", "before_relaxation": {"source": "a calculated one, made by putting other elements into a structure from the Materials Project or the Crystallography Open Database and relaxing it with the learned potential PET-OMat", "space_group": "P-3m1", "cell": {"a": 5.767, "c": 7.073}, "sites": [["Ba", "1a", 0, 0, 0], ["Ba", "2d", "1/3", "2/3", 0.3461], ["Mg", "1b", 0, 0, 0.5], ["Re", "2d", "1/3", "2/3", 0.8391], ["O", "3e", 0.5, 0, 0], ["O", "6i", 0.1734, 0.8266, 0.6774]]}}, "notes_on_the_results": {"notes": ["Through its 12 O, Ba1 shares faces with 6 Ba, 2 Mg and 6 Re, and corners with 12 Ba. Through its 12 O, Ba2 shares faces with 6 Ba, 3 Mg and 5 Re, and corners with 12 Ba. Through its 6 O, Mg shares faces with 8 Ba, and corners with 6 Re. Through its 6 O, Re shares faces with 8 Ba, and corners with 3 Mg and 3 Re (Re–O–Re 180°).", "The relaxed crystal is itself among the listed phases, one built by analogy with a form of Ba₃MgTa₂O₉.", "In its magnetic order, a distortion strains the crystal by up to 1.6% and shifts atoms by up to 0.02 Å, which is averaged out in the structure that is given. Before that averaging, Re has 6 O at 1.90 to 2.04 Å.", "Without a U, the gap in r²SCAN of a compound with moments on an open d shell can be several times too narrow."]}, "run_times": {"relaxation_and_ground_state": ["r²SCAN single point, 5 runs (15 atoms): from 14 s (144 k-points, light settings) to 41 s (144 k-points, spin-polarised, light settings) on 4 vCPUs (Intel Xeon), summing to 2.2 min.", "r²SCAN single point, 12 runs: from 7 s (30 atoms, 72 k-points, light settings) to 1.7 min (30 atoms, 288 k-points, spin-polarised) on 16 vCPUs, summing to 5.9 min.", "r²SCAN relaxation, 6 runs (spin-polarised): from 11 s (15 atoms, 243 k-points, 5 steps) to 2.0 min (30 atoms, 108 k-points, 11 steps) on 16 vCPUs, summing to 4.2 min.", "r²SCAN single point with band energies, 4 runs (30 atoms, spin-polarised): from 48 s (36 k-points, bands at 11 k-points) to 2.1 min (288 k-points, bands at 102 k-points) on 16 vCPUs (Intel Xeon), summing to 6.3 min.", "r²SCAN+SOC single point with band energies, 2 runs (30 atoms, 36 k-points): 32 s (bands at 11 k-points) and 70 s (with a search for the band edges over many further k-points) on 16 vCPUs.", "Together these used 5.0 vCPU-hours."]}}